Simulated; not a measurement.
{"formula": "Ba2V2O7", "space_group": "P-1", "property": "Seebeck coefficient against doping and temperature", "of": {"carriers": "holes"}, "method": {"name": "Boltzmann equation at a constant relaxation time, on r²SCAN's bands with spin–orbit coupling", "program": "The DFT code and BoltzTraP2 26.3.1", "known_error": "In our only tests with gaps over 1 eV in r²SCAN, on three oxides and TiCoSb, whose gaps reach 2.2 eV, it fell short of all 14 measured coefficients, typically by a third."}, "notes": ["BoltzTraP2 interpolated the bands from 95 k-points that symmetry leaves distinct, and misses further points near the edges by about 1 meV.", "Each mass is that of one parabolic band with as many holes and the same conductivity or Seebeck coefficient.", "The values without an axis are for grains of all orientations side by side. In so low a symmetry the axes are the conductivity's principal ones, which are found anew at each doping and temperature.", "While one sign of carrier conducts, the coefficient depends on how the relaxation time changes with energy, and not on its length. The second set of values has scattering in proportion to the density of states, which in doped crystals missed measurements by more, nearly always falling short, and sometimes had the wrong sign.", "Doping only moves the Fermi level in the static crystal's bands, which is crude at 10²¹ per cm³. Phonon drag and polarons are left out, and whether the crystal can be so doped or so heated isn't calculated.", "The remaining notes are on the crystal's structure and ground state.", "A crystal with this formula and space group has been made, but this one began from another, predicted structure, and needn't have the same arrangement of atoms.", "In our tests on thirteen oxides of pentavalent V, the gap in r²SCAN was from 13% narrower than the measured one to 30% wider, and more often wider."], "caution": "Some of these results are doubtful; see the notes after them.", "structure": {"cell": {"a": 7.105, "b": 7.378, "c": 7.632, "alpha": 89.06, "beta": 63.13, "gamma": 84.05}, "sites": [["Ba", "2i", 0.1986, 0.4334, 0.2257], ["Ba", "2i", 0.2591, 0.8558, 0.8059], ["V", "2i", 0.2126, 0.947, 0.3433], ["V", "2i", 0.3324, 0.339, 0.7347], ["O", "2i", 0.0357, 0.8978, 0.6071], ["O", "2i", 0.1516, 0.2315, 0.9286], ["O", "2i", 0.2174, 0.4335, 0.5983], ["O", "2i", 0.2221, 0.7986, 0.1799], ["O", "2i", 0.3699, 0.1104, 0.2334], ["O", "2i", 0.3984, 0.5082, 0.8406], ["O", "2i", 0.4453, 0.8187, 0.4017]], "relaxed_in": "r²SCAN", "starting_structure": "a guess, made by putting other elements into another crystal's structure, and relaxing or resizing it with learned potentials"}, "values": {"net_doping_per_cm3": [1e+18, 1e+19, 1e+20, 1e+21], "seebeck_coefficient_microvolt_per_K": {"300 K": [726, 528, 329, 126], "600 K": [764, 566, 367, 164], "900 K": [796, 598, 399, 200]}, "seebeck_coefficient_with_scattering_by_density_of_states_microvolt_per_K": {"300 K": [702, 504, 307, 112], "600 K": [751, 552, 353, 152], "900 K": [780, 582, 383, 182]}, "seebeck_coefficient_by_axis_microvolt_per_K": {"best conducting": {"300 K": [727, 528, 330, 126], "600 K": [759, 561, 362, 157], "900 K": [786, 588, 389, 188]}, "second": {"300 K": [729, 530, 332, 129], "600 K": [774, 575, 377, 177], "900 K": [809, 611, 412, 214]}, "third": {"300 K": [712, 514, 316, 119], "600 K": [786, 588, 390, 198], "900 K": [843, 645, 447, 254]}}, "conductivity_over_relaxation_time_1e18_per_ohm_m_s": {"300 K": [0.0054, 0.054, 0.53, 4.7], "600 K": [0.0035, 0.034, 0.34, 3.0], "900 K": [0.0023, 0.023, 0.23, 2.0]}, "conductivity_over_relaxation_time_by_axis_1e18_per_ohm_m_s": {"best conducting": {"300 K": [0.012, 0.12, 1.2, 10], "600 K": [0.0074, 0.074, 0.73, 6.4], "900 K": [0.0048, 0.048, 0.47, 4.2]}, "second": {"300 K": [0.0033, 0.033, 0.32, 2.9], "600 K": [0.0022, 0.022, 0.22, 1.9], "900 K": [0.0016, 0.016, 0.15, 1.4]}, "third": {"300 K": [0.0011, 0.011, 0.11, 0.89], "600 K": [0.00073, 0.0073, 0.072, 0.64], "900 K": [0.00058, 0.0058, 0.057, 0.54]}}, "fermi_level_below_the_valence_band_top_eV": {"300 K": [-0.17, -0.11, -0.05, 0.03], "600 K": [-0.38, -0.26, -0.14, -0.01], "900 K": [-0.62, -0.44, -0.26, -0.07]}, "conductivity_mass_in_electron_masses": {"300 K": [5.2, 5.3, 5.3, 6.0], "600 K": [8.2, 8.2, 8.3, 9.4], "900 K": [12, 12, 12, 14]}, "seebeck_mass_in_electron_masses": {"300 K": [6.1, 6.1, 6.0, 4.8], "600 K": [4.1, 4.1, 4.0, 3.5], "900 K": [3.5, 3.5, 3.4, 3.2]}, "highest_power_factor_over_relaxation_time_1e10_W_per_m_K2_s": {"300 K": 9.0, "600 K": 8.4, "900 K": 8.1}, "doping_at_that_power_factor_per_cm3": {"300 K": 5e+20, "600 K": 7e+20, "900 K": 1e+21}, "seebeck_coefficient_at_that_power_factor_microvolt_per_K": {"300 K": 192, "600 K": 199, "900 K": 200}, "gap_of_these_bands_eV": 3.18}, "ground_state": {"method": "r²SCAN", "program": "dft", "energy_above_hull_meV_per_atom": 48, "magnetic_order": "none"}, "notes_on_the_results": {"notes": ["The holes are so heavy that they may hop rather than move in bands, which the calculation assumes.", "The bands have a gap of 3.18 eV, against a gap of 3.18 eV without spin–orbit coupling.", "Within 0.3 eV of their top, the valence bands have maxima at a point near k = (0.23, 0.29, 0.37) (2 valleys), at a point near k = (−0.23, 0.06, 0.25) (2 valleys, 0.21 eV lower) and at a point near k = (0, 0.33, −0.02) (2 valleys, 0.28 eV lower). Here k is in the reciprocal axes of the conventional cell. Valleys with a barrier of under 15 meV between them count as one.", "The highest power factor is sought among the dopings of 10¹⁷ to 10²¹ per cm³ that give the coefficient the carriers' own sign, and leave the Fermi level within 0.5 eV of the gap. At 900 K it is still rising at one of those limits.", "The remaining notes are on the crystal's structure and ground state.", "The crystal lies 48 meV per atom above another structure of this formula, one from the Materials Project in space group P-1 too but with its atoms arranged differently."]}, "run_times": {"this_property": ["r²SCAN+SOC single point with band energies, 2 runs (22 atoms, 36 k-points): 61 s (bands at 61 k-points) and 79 s (bands at 74 k-points) on 16 vCPUs (Intel Xeon).", "BoltzTraP2, band interpolation and Boltzmann transport (22 atoms, 23 bands, 95 irreducible k-points): 6 s on 4 vCPUs (Intel Xeon).", "BoltzTraP2, band interpolation and search for valleys (22 atoms, 23 bands, 95 irreducible k-points): 2 s on 4 vCPUs (AMD EPYC).", "Together these used 38 vCPU-minutes."]}}